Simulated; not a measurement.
{"formula": "KTlTcCl6", "space_group": "P-31c", "property": "effective masses", "method": {"name": "r²SCAN+rVV10 without spin–orbit coupling or phonons, as the bare bands' conductivity masses, averaged over each edge's carriers at 300 K", "program": "The DFT code and BoltzTraP2 26.3.1"}, "notes": ["A carrier's mass is the harmonic mean over directions.", "The distance to the next band is the least at one k-point, among the states within 0.1 eV of the edge.", "Spin–orbit coupling on its heavy atoms can change the masses markedly.", "The moments are held in their order, which a real crystal may have lost at 300 K. Another order, even of nearly the same energy, can halve or double a heavy mass.", "Coordinates of k are in the reciprocal axes of the conventional cell.", "The remaining notes are on the crystal's structure and ground state.", "Without a U, the gap in r²SCAN+rVV10 of a compound with moments on an open d shell can be several times too narrow.", "r²SCAN+rVV10 can choose the wrong magnetic order, or give one to a crystal that really has none."], "caution": "Some of these results are doubtful; see the notes after them.", "structure": {"cell": {"a": 7.441, "c": 11.177}, "sites": [["K", "2c", "1/3", "2/3", 0.25], ["Tl", "2b", 0, 0, 0], ["Tc", "2d", "2/3", "1/3", 0.25], ["Cl", "12i", 0.0737, 0.4077, 0.6278]], "relaxed_in": "r²SCAN+rVV10", "starting_structure": "a calculated one from the Alexandria database"}, "values": {"electron_mass_mₑ": 14, "electron_masses_by_direction_mₑ": {"in the ab plane": 10, "along c": 45}, "electron_density_of_states_mass_mₑ": 18, "effective_density_of_conduction_states_at_300_K_per_cm3": 1.8e+21, "conduction_bottom_at": "near k = (0, 0, 0.33)", "distance_to_the_next_conduction_band_of_its_spin_eV": 0.0, "hole_mass_mₑ": 3.1, "hole_masses_by_direction_mₑ": {"in the ab plane": 3.3, "along c": 2.7}, "hole_density_of_states_mass_mₑ": 4.3, "effective_density_of_valence_states_at_300_K_per_cm3": 2.2e+20, "valence_top_at": "near k = (0.33, 0.33, 0.17)", "distance_to_the_next_valence_band_of_its_spin_eV": 0.09}, "ground_state": {"method": "r²SCAN+rVV10", "program": "dft", "energy_above_hull_meV_per_atom": 91, "magnetic_order": "antiferromagnetic"}, "notes_on_the_results": {"notes": ["HSE06 puts the valence top at Γ, so the holes' masses may differ from these."], "on_the_method": {"known_error": "We have no test on magnets or on bands as narrow as its electrons' and holes', whose masses depend strongly on the functional, and whose real carriers often hop as small polarons."}}, "run_times": {"this_property": ["r²SCAN+rVV10 single point with band energies, 6 runs (18 atoms, 81 k-points, spin-polarised): from 9 s (bands at 1 k-point) to 3.1 min (bands at 320 k-points) on 16 vCPUs, summing to 9.0 min.", "BoltzTraP2, band interpolation and Boltzmann transport (18 atoms, 16 bands, 171 irreducible k-points): 4 s on 4 vCPUs (AMD EPYC).", "Together these used 2.4 vCPU-hours."]}}